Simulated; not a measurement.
{"formula": "NdMn12", "space_group": "I-4m2", "property": "altermagnetism and spin splitting", "method": {"name": "r²SCAN", "program": "our DFT code", "known_error": "Its classing of a given order agreed with a second analysis for all 137 antiferromagnets in our tests, so it is as sure as the calculated order and structure."}, "notes": ["These values belong to the calculated collinear order, which may well not be the real one, and another order would have others.", "The class leaves out the moments of the 4f electrons that are held in the core, and so holds only while those have no order of their own.", "The remaining notes are on the crystal's structure and ground state.", "Nd is calculated as trivalent, with its 4f electrons held in the core, so their moment and levels are left out. Its PAW file is pslibrary's, regenerated with an added f projector that was set by agreement with VASP.", "r²SCAN can give a metal moments that are too large, or that the real one lacks, and can choose the wrong order.", "r²SCAN's large moments on Mn made several metals' volumes over 5% too large in our tests."], "caution": "The crystal's structure or ground state is in some doubt; see the notes after the results.", "values": {"is_altermagnet_without_4f_moments": false, "largest_spin_moment_within_a_sphere_without_4f_moments_μB": 3.81, "best_other_order_less_best_altermagnet_meV_per_magnetic_atom": -17}, "structure": {"cell": {"a": 9.167, "c": 5.069}, "sites": [["Nd", "2a", 0, 0, 0], ["Mn", "8h", 0.2455, 0.7455, 0.25], ["Mn", "8i", 0.2306, 0, 0.528], ["Mn", "8i", 0.3533, 0, 0.0384]], "relaxed_in": "r²SCAN", "starting_structure": "a measured one from the Crystallography Open Database"}, "ground_state": {"method": "r²SCAN", "program": "our DFT code", "energy_above_hull_meV_per_atom": 9, "magnetic_order_without_4f_moments": "antiferromagnetic", "kind_of_order_is_decided_in_this_method": false}, "notes_on_the_results": {"notes": ["In the calculated order, spins are opposed in all of the Mn1–Mn2 pairs at 2.53 Å and in all of the Mn1–Mn1 pairs at 2.54 Å. An element's sites are numbered as they come in the structure. The real crystal's pattern can be another.", "It isn't an altermagnet, since a translation takes one spin's atoms to the other's, which makes the two spins' bands the same at every k-point. Of the orders that were searched, the best altermagnet lies 17 meV per Mn higher. That compares the best order of each sort on the structure and k-points of the search's rougher runs, and so leaves out what each gains by relaxing.", "The remaining notes are on the crystal's structure and ground state.", "Its volume ends 18% larger than in the measured structure from which it began, which is beyond the usual error.", "The crystal's relaxation began in space group I4/mmm with 13 atoms in the primitive cell, and didn't keep that symmetry.", "The magnetic order is undecided, since the runs disagree on how the lowest states rank.", "Against the structure on which the magnetic orders were first compared, the lowest one's relaxation strains the crystal by up to 1.8% and shifts atoms by up to 0.20 Å."]}}